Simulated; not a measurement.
{"series": "Monolayers with Ga as an adatom", "what_changes": "the host", "about": "These values are gathered from the members' own records, and the series may have further members that aren't given here. A pair of members is compared in the methods that have both. The methods disagree on it if two put it in opposite orders, each by more than any stated margin, and it's otherwise too close to tell if one is within that margin. Signs are counted likewise. A percentage is null where the mean size is within the margin. Agreement between methods doesn't show that they're right.", "quantities": [{"quantity": "the neutral defect's formation energy, with every element from its own phase, in eV", "methods_and_checks": ["Plane-wave DFT, of single defects or pairs in free-standing monolayers, in cells of 72 to 252 sites at Γ, with no spin–orbit coupling. Each charge's lowest shape and spin was searched for, and charged cells are corrected to a lone defect. HSE06, r²SCAN+rVV10 and rev-vdW-DF2 are relaxed on their own lattices. The screened hybrid, whose exact exchange follows the sheet's screening, is a single point on HSE06's structure. X_Y is X on a site of Y, v a vacancy, ad an adatom and i an interstitial. The levels missed their lab check, by about 15% of the gap against 12 that were measured on substrates, and ordered those no better than chance. HSE06's type of doping was right in 24 of 26 cases. No formation energy was checked against a measurement."], "members": [{"member": "Ga_ad in MoS₂", "note": "The defect overlaps its images, so this value depends on the cell's size. In r²SCAN+rVV10 it moves by +0.18 eV from Γ to the zone's boundary. In r²SCAN+rVV10 and rev-vdW-DF2 a carrier spreads over the cell, unlike in HSE06.", "HSE06": 1.5, "r²SCAN+rVV10": 1.52, "rev-vdW-DF2": 1.25}, {"member": "Ga_ad in WS₂", "note": "A carrier spreads over the cell, so this value depends on the cell's size. In r²SCAN+rVV10 it moves by +0.19 eV from Γ to the zone's boundary.", "HSE06": 1.97, "r²SCAN+rVV10": 1.98, "rev-vdW-DF2": 1.58}, {"member": "Ga_ad in WSe₂", "HSE06": 2.04, "r²SCAN+rVV10": 2.09, "rev-vdW-DF2": 1.67}, {"member": "Ga_ad in MoSe₂", "HSE06": 1.63, "r²SCAN+rVV10": 1.71, "rev-vdW-DF2": 1.42}, {"member": "Ga_ad in MoTe₂", "HSE06": 1.43, "r²SCAN+rVV10": 1.64, "rev-vdW-DF2": 1.36}, {"member": "Ga_ad in h-BN", "HSE06": 2.56, "r²SCAN+rVV10": 2.71, "rev-vdW-DF2": 2.35}, {"member": "Ga_ad in InSe", "note": "A carrier spreads over the cell, so this value depends on the cell's size. In r²SCAN+rVV10 it moves by +0.33 eV from Γ to the zone's boundary.", "HSE06": 1.55, "r²SCAN+rVV10": 1.77, "rev-vdW-DF2": 0.95}, {"member": "Ga_ad in phosphorene", "note": "The defect overlaps its images, so this value depends on the cell's size. In r²SCAN+rVV10 it moves by +0.20 eV from Γ to the zone's boundary. In r²SCAN+rVV10 and rev-vdW-DF2 a carrier spreads over the cell, unlike in HSE06.", "HSE06": 1.2, "r²SCAN+rVV10": 1.13, "rev-vdW-DF2": 0.67}, {"member": "Ga_ad in HfS₂", "note": "A carrier spreads over the cell, so this value depends on the cell's size. In r²SCAN+rVV10 it moves by +0.06 eV from Γ to the zone's boundary.", "HSE06": 0.76, "r²SCAN+rVV10": 0.79, "rev-vdW-DF2": 0.3}, {"member": "Ga_ad in PtSe₂", "note": "At the charge 0 the same atoms were 0.9 eV lower as another defect, in HSE06, which isn't counted.", "HSE06": 1.1, "r²SCAN+rVV10": 1.21, "rev-vdW-DF2": 0.88}, {"member": "Ga_ad in SnS₂", "note": "A carrier spreads over the cell, so this value depends on the cell's size. In r²SCAN+rVV10 it moves by +0.16 eV from Γ to the zone's boundary.", "HSE06": 0.67, "r²SCAN+rVV10": 0.69, "rev-vdW-DF2": 0.1}, {"member": "Ga_ad in GaSe", "note": "In rev-vdW-DF2 a carrier spreads over the cell, unlike in HSE06.", "HSE06": 2.06, "r²SCAN+rVV10": 2.22, "rev-vdW-DF2": 1.57}, {"member": "Ga_ad in GaS", "HSE06": 2.1, "r²SCAN+rVV10": 2.24, "rev-vdW-DF2": 1.69}, {"member": "Ga_ad in GaTe", "HSE06": 1.81, "r²SCAN+rVV10": 1.96, "rev-vdW-DF2": 1.36}], "agreement": {"margin": 0.1, "all methods": {"on_each_member's_sign": {"agree": 13, "disagree": 0, "too_close_to_tell": 1}, "on_each_pair's_order": {"agree": 75, "disagree": 2, "too_close_to_tell": 14}}, "r²SCAN+rVV10 against HSE06": {"on_each_member's_sign": {"agree": 14, "disagree": 0}, "on_each_pair's_order": {"agree": 79, "disagree": 0, "too_close_to_tell": 12}, "mean_difference": 0.0914, "mean_absolute_difference_as_percent_of_the_mean_size": 6.3, "mean_absolute_difference_in_changes_between_members_as_percent_of_their_mean_size": 15.7}, "rev-vdW-DF2 against HSE06": {"on_each_member's_sign": {"agree": 13, "disagree": 0, "too_close_to_tell": 1}, "on_each_pair's_order": {"agree": 76, "disagree": 1, "too_close_to_tell": 14}, "mean_difference": -0.374, "mean_absolute_difference_as_percent_of_the_mean_size": 23.4, "mean_absolute_difference_in_changes_between_members_as_percent_of_their_mean_size": 29.4}}}, {"quantity": "the (+1/0) level, in eV above the middle of each method's own gap", "methods_and_checks": ["Plane-wave DFT, of single defects or pairs in free-standing monolayers, in cells of 72 to 252 sites at Γ, with no spin–orbit coupling. Each charge's lowest shape and spin was searched for, and charged cells are corrected to a lone defect. HSE06, r²SCAN+rVV10 and rev-vdW-DF2 are relaxed on their own lattices. The screened hybrid, whose exact exchange follows the sheet's screening, is a single point on HSE06's structure. X_Y is X on a site of Y, v a vacancy, ad an adatom and i an interstitial. The levels missed their lab check, by about 15% of the gap against 12 that were measured on substrates, and ordered those no better than chance. HSE06's type of doping was right in 24 of 26 cases. No formation energy was checked against a measurement."], "members": [{"member": "Ga_ad in MoS₂", "note": "HSE06's gap is 2.22 eV. The defect overlaps its images, so this value depends on the cell's size. In r²SCAN+rVV10 it moves by +0.18 eV from Γ to the zone's boundary. In r²SCAN+rVV10, rev-vdW-DF2 and r²SCAN+rVV10 with spin–orbit coupling a carrier spreads over the cell, unlike in HSE06.", "HSE06": 0.6, "screened hybrid": 0.6, "r²SCAN+rVV10": 0.46, "rev-vdW-DF2": 0.46}, {"member": "Ga_ad in WS₂", "note": "HSE06's gap is 2.36 eV. A carrier spreads over the cell, so this is a shallow, band-like level whose depth is mostly set by the cell's size, above all in the screened hybrid. In r²SCAN+rVV10 it moves by +0.19 eV from Γ to the zone's boundary.", "HSE06": 0.67, "screened hybrid": 0.65, "r²SCAN+rVV10": 0.54, "rev-vdW-DF2": 0.45}, {"member": "Ga_ad in WSe₂", "note": "HSE06's gap is 2.08 eV.", "HSE06": 0.49, "screened hybrid": 0.44, "r²SCAN+rVV10": 0.41, "rev-vdW-DF2": 0.27}, {"member": "Ga_ad in MoSe₂", "note": "HSE06's gap is 1.98 eV.", "HSE06": 0.42, "screened hybrid": 0.46, "r²SCAN+rVV10": 0.38, "rev-vdW-DF2": 0.34}, {"member": "Ga_ad in MoTe₂", "note": "HSE06's gap is 1.57 eV.", "HSE06": 0.15, "screened hybrid": 0.24, "r²SCAN+rVV10": 0.23, "rev-vdW-DF2": 0.24}, {"member": "Ga_ad in h-BN", "note": "HSE06's gap is 5.67 eV.", "HSE06": -0.44, "screened hybrid": -0.33, "r²SCAN+rVV10": -0.75, "rev-vdW-DF2": -0.46}, {"member": "Ga_ad in InSe", "note": "HSE06's gap is 2.27 eV. A carrier spreads over the cell, so this is a shallow, band-like level whose depth is mostly set by the cell's size, above all in the screened hybrid. In r²SCAN+rVV10 it moves by +0.33 eV from Γ to the zone's boundary.", "HSE06": 0.76, "screened hybrid": 0.85, "r²SCAN+rVV10": 0.68, "rev-vdW-DF2": 0.39}, {"member": "Ga_ad in phosphorene", "note": "HSE06's gap is 1.60 eV. The defect overlaps its images, so this value depends on the cell's size. In r²SCAN+rVV10 it moves by +0.20 eV from Γ to the zone's boundary. In r²SCAN+rVV10, rev-vdW-DF2 and r²SCAN+rVV10 with spin–orbit coupling a carrier spreads over the cell, unlike in HSE06.", "HSE06": 0.26, "screened hybrid": 0.21, "r²SCAN+rVV10": 0.06, "rev-vdW-DF2": -0.02}, {"member": "Ga_ad in HfS₂", "note": "HSE06's gap is 2.18 eV. A carrier spreads over the cell, so this is a shallow, band-like level whose depth is mostly set by the cell's size, above all in the screened hybrid. In r²SCAN+rVV10 it moves by +0.05 eV from Γ to the zone's boundary.", "HSE06": 0.81, "screened hybrid": 0.83, "r²SCAN+rVV10": 0.58, "rev-vdW-DF2": 0.38}, {"member": "Ga_ad in PtSe₂", "note": "HSE06's gap is 1.98 eV. At the charge 0 the same atoms were 0.9 eV lower as another defect, in HSE06, which isn't counted.", "HSE06": 0.3, "screened hybrid": 0.28, "r²SCAN+rVV10": 0.24, "rev-vdW-DF2": 0.25}, {"member": "Ga_ad in SnS₂", "note": "HSE06's gap is 2.52 eV. A carrier spreads over the cell, so this is a shallow, band-like level whose depth is mostly set by the cell's size, above all in the screened hybrid. In r²SCAN+rVV10 it moves by +0.16 eV from Γ to the zone's boundary.", "HSE06": 0.78, "screened hybrid": 0.83, "r²SCAN+rVV10": 0.54, "rev-vdW-DF2": 0.34}, {"member": "Ga_ad in GaSe", "note": "HSE06's gap is 2.85 eV. In rev-vdW-DF2 a carrier spreads over the cell, unlike in HSE06.", "HSE06": 0.78, "screened hybrid": 0.76, "r²SCAN+rVV10": 0.6, "rev-vdW-DF2": 0.59}, {"member": "Ga_ad in GaS", "note": "HSE06's gap is 3.24 eV.", "HSE06": 0.89, "screened hybrid": 0.89, "r²SCAN+rVV10": 0.74, "rev-vdW-DF2": 0.66}, {"member": "Ga_ad in GaTe", "note": "HSE06's gap is 2.17 eV.", "HSE06": 0.55, "screened hybrid": 0.55, "r²SCAN+rVV10": 0.42, "rev-vdW-DF2": 0.32}], "agreement": {"margin": 0.1, "all methods": {"on_each_member's_sign": {"agree": 13, "disagree": 0, "too_close_to_tell": 1}, "on_each_pair's_order": {"agree": 48, "disagree": 3, "too_close_to_tell": 40}}, "screened hybrid against HSE06": {"on_each_member's_sign": {"agree": 14, "disagree": 0}, "on_each_pair's_order": {"agree": 72, "disagree": 0, "too_close_to_tell": 19}, "mean_difference": 0.0171, "mean_absolute_difference_as_percent_of_the_mean_size": 7.1, "mean_absolute_difference_in_changes_between_members_as_percent_of_their_mean_size": 15.7}, "r²SCAN+rVV10 against HSE06": {"on_each_member's_sign": {"agree": 13, "disagree": 0, "too_close_to_tell": 1}, "on_each_pair's_order": {"agree": 68, "disagree": 1, "too_close_to_tell": 22}, "mean_difference": -0.135, "mean_absolute_difference_as_percent_of_the_mean_size": 25.9, "mean_absolute_difference_in_changes_between_members_as_percent_of_their_mean_size": 29.3}, "rev-vdW-DF2 against HSE06": {"on_each_member's_sign": {"agree": 13, "disagree": 0, "too_close_to_tell": 1}, "on_each_pair's_order": {"agree": 54, "disagree": 3, "too_close_to_tell": 34}, "mean_difference": -0.201, "mean_absolute_difference_as_percent_of_the_mean_size": 37.8, "mean_absolute_difference_in_changes_between_members_as_percent_of_their_mean_size": 46.6}}}, {"quantity": "the (0/-1) level, in eV above the middle of each method's own gap", "methods_and_checks": ["Plane-wave DFT, of single defects or pairs in free-standing monolayers, in cells of 72 to 252 sites at Γ, with no spin–orbit coupling. Each charge's lowest shape and spin was searched for, and charged cells are corrected to a lone defect. HSE06, r²SCAN+rVV10 and rev-vdW-DF2 are relaxed on their own lattices. The screened hybrid, whose exact exchange follows the sheet's screening, is a single point on HSE06's structure. X_Y is X on a site of Y, v a vacancy, ad an adatom and i an interstitial. The levels missed their lab check, by about 15% of the gap against 12 that were measured on substrates, and ordered those no better than chance. HSE06's type of doping was right in 24 of 26 cases. No formation energy was checked against a measurement."], "members": [{"member": "Ga_ad in MoS₂", "note": "No such level was found in or near the gap."}, {"member": "Ga_ad in WS₂", "note": "HSE06's gap is 2.36 eV. A carrier spreads over the cell at one of the two charges, so this value depends on the cell's size. In r²SCAN+rVV10 it moves by -0.00 eV from Γ to the zone's boundary. At the charge -1 the carrier is lower when spread over the cell in HSE06 and r²SCAN+rVV10, where a higher state that holds it is counted.", "HSE06": 1.61, "screened hybrid": 1.53, "r²SCAN+rVV10": 1.44, "rev-vdW-DF2": 1.26}, {"member": "Ga_ad in WSe₂", "note": "HSE06's gap is 2.08 eV.", "HSE06": 1.24, "screened hybrid": 1.21, "r²SCAN+rVV10": 1.15, "rev-vdW-DF2": 1.02}, {"member": "Ga_ad in MoSe₂", "note": "HSE06's gap is 1.98 eV. In HSE06 and the screened hybrid the perfect sheet's own level for trapped electrons is deeper than this one or within 0.2 eV of it, so in this step the defect holds them little better, if at all.", "HSE06": 1.09, "screened hybrid": 1.13, "rev-vdW-DF2": 1.02}, {"member": "Ga_ad in MoTe₂", "note": "HSE06's gap is 1.57 eV. In HSE06 and the screened hybrid the perfect sheet's own level for trapped electrons is deeper than this one or within 0.2 eV of it, so in this step the defect holds them little better, if at all.", "HSE06": 0.7, "screened hybrid": 0.77, "r²SCAN+rVV10": 0.77, "rev-vdW-DF2": 0.83}, {"member": "Ga_ad in h-BN", "note": "HSE06's gap is 5.67 eV. At the charge -1, r²SCAN+rVV10 has another shape or spin than HSE06, and rev-vdW-DF2 starts from that.", "HSE06": 2.7, "screened hybrid": 3.03, "r²SCAN+rVV10": 2.32, "rev-vdW-DF2": 2.36}, {"member": "Ga_ad in InSe", "note": "HSE06's gap is 2.27 eV. A carrier spreads over the cell at one of the two charges, so this value depends on the cell's size. In r²SCAN+rVV10 it moves by -0.31 eV from Γ to the zone's boundary.", "HSE06": 1.27, "screened hybrid": 1.17, "r²SCAN+rVV10": 1.12, "rev-vdW-DF2": 1.46}, {"member": "Ga_ad in phosphorene", "note": "HSE06's gap is 1.60 eV. The defect overlaps its images, so this value depends on the cell's size.", "HSE06": 1.01, "screened hybrid": 0.93}, {"member": "Ga_ad in HfS₂", "note": "No such level was found in or near the gap."}, {"member": "Ga_ad in PtSe₂", "note": "HSE06's gap is 1.98 eV. The defect overlaps its images, so this value depends on the cell's size. In r²SCAN+rVV10 it moves by +0.15 eV from Γ to the zone's boundary. At the charge 0 the same atoms were 0.9 eV lower as another defect, in HSE06, which isn't counted.", "HSE06": 0.77, "screened hybrid": 0.82, "r²SCAN+rVV10": 0.79, "rev-vdW-DF2": 0.75}, {"member": "Ga_ad in SnS₂", "note": "HSE06's gap is 2.52 eV. A carrier spreads over the cell at one of the two charges, so this value depends on the cell's size. At the charge -1 the carrier is lower when spread over the cell in HSE06, where a higher state that holds it is counted.", "HSE06": 1.47, "screened hybrid": 1.48}, {"member": "Ga_ad in GaSe", "note": "HSE06's gap is 2.85 eV. In rev-vdW-DF2 a carrier spreads over the cell, unlike in HSE06.", "HSE06": 0.84, "screened hybrid": 0.81, "r²SCAN+rVV10": 0.75, "rev-vdW-DF2": 1.01}, {"member": "Ga_ad in GaS", "note": "HSE06's gap is 3.24 eV.", "HSE06": 1.02, "screened hybrid": 0.98, "r²SCAN+rVV10": 0.97, "rev-vdW-DF2": 0.94}, {"member": "Ga_ad in GaTe", "note": "HSE06's gap is 2.17 eV. The defect overlaps its images, so this value depends on the cell's size. In r²SCAN+rVV10 it moves by +0.21 eV from Γ to the zone's boundary.", "HSE06": 1.2, "screened hybrid": 1.25, "r²SCAN+rVV10": 1.07}], "agreement": {"margin": 0.1, "all methods": {"on_each_member's_sign": {"agree": 12, "disagree": 0}, "on_each_pair's_order": {"agree": 48, "disagree": 1, "too_close_to_tell": 17}}, "screened hybrid against HSE06": {"on_each_member's_sign": {"agree": 12, "disagree": 0}, "on_each_pair's_order": {"agree": 54, "disagree": 0, "too_close_to_tell": 12}, "mean_difference": 0.0158, "mean_absolute_difference_as_percent_of_the_mean_size": 6.1, "mean_absolute_difference_in_changes_between_members_as_percent_of_their_mean_size": 21.3}, "r²SCAN+rVV10 against HSE06": {"on_each_member's_sign": {"agree": 9, "disagree": 0}, "on_each_pair's_order": {"agree": 29, "disagree": 0, "too_close_to_tell": 7}, "mean_difference": -0.108, "mean_absolute_difference_as_percent_of_the_mean_size": 10.1, "mean_absolute_difference_in_changes_between_members_as_percent_of_their_mean_size": 22.5}, "rev-vdW-DF2 against HSE06": {"on_each_member's_sign": {"agree": 9, "disagree": 0}, "on_each_pair's_order": {"agree": 26, "disagree": 1, "too_close_to_tell": 9}, "mean_difference": -0.0656, "mean_absolute_difference_as_percent_of_the_mean_size": 14.0, "mean_absolute_difference_in_changes_between_members_as_percent_of_their_mean_size": 38.4}}}]}